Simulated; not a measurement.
{"formula": "Co5Ni4Rh", "space_group": "P1", "property": "plasma frequency and Fermi velocity", "method": {"name": "r²SCAN", "program": "The DFT code and BoltzTraP2 26.3.1", "known_error": "In our tests on 28 metals, its plasma frequencies missed the measured ones by 13% in the median and were mostly too high, most of all in the magnets Fe and FeSn, at 1.7 and 2.6 times the measured."}, "notes": ["BoltzTraP2 interpolated the bands from 6902 irreducible k-points. The sums over the Fermi surface are at 300 K, without spin–orbit coupling. The plasma frequency is Drude's, unscreened. All electrons are taken to have one mean free path λ, which isn't calculated. Correlations that make electrons heavier are left out.", "These are the figures of the magnetic order that is given, and can change much with that order.", "The remaining notes are on the crystal's structure and ground state.", "r²SCAN puts the magnetic metals Cr, Fe and Co too low in energy beside many of their compounds, so one that has been made can seem unstable, most of all where that element is among its competing phases.", "r²SCAN can give a metal moments that are too large, or that the real one lacks, and can choose the wrong order."], "caution": "The crystal's structure or ground state is in some doubt; see the notes after the results.", "values": {"plasma_frequency_eV": 5.43, "rms_fermi_velocity_1e5_m_per_s": 3.67, "resistivity_times_mean_free_path_1e-16_ohm_m2": 9.14, "lowest_plasma_frequency_eV": 5.13, "highest_plasma_frequency_eV": 5.68, "resistivity_times_mean_free_path_along_best_axis_1e-16_ohm_m2": 7.85, "resistivity_times_mean_free_path_along_worst_axis_1e-16_ohm_m2": 10.7, "spin_polarisation_of_current_percent": 67}, "structure": {"cell": {"a": 4.318, "b": 4.998, "c": 5.608, "alpha": 77.06, "beta": 74.88, "gamma": 73.16}, "sites": [["Co", "1a", 0, 0, 0], ["Co", "1a", 0.0141, 0.4858, 0.9978], ["Co", "1a", 0.2096, 0.29, 0.6105], ["Co", "1a", 0.413, 0.0936, 0.2024], ["Co", "1a", 0.6118, 0.3932, 0.7962], ["Ni", "1a", 0.2114, 0.7957, 0.611], ["Ni", "1a", 0.6105, 0.899, 0.8012], ["Ni", "1a", 0.8081, 0.6964, 0.4095], ["Ni", "1a", 0.8179, 0.1886, 0.4048], ["Rh", "1a", 0.4101, 0.5941, 0.2033]], "relaxed_in": "r²SCAN", "starting_structure": "a calculated one from the Alexandria database"}, "ground_state": {"method": "r²SCAN", "program": "dft", "energy_above_hull_meV_per_atom": 41, "magnetic_order": "ferromagnetic"}, "notes_on_the_results": {"notes": ["The plasma frequency is 5.68 eV at 26° from [1−1−1], 5.47 at 18° from a and 5.13 at 23° from the normal to the ab plane, with a root mean square of 5.43.", "The resistivity times λ is 7.85 × 10⁻¹⁶ Ω m² at 8° from b, 9.28 at 11° from the normal to the bc plane and 10.7 at 23° from c, with a harmonic mean of 9.14.", "The mean plasma frequency is 4.96 eV for the majority spin and 2.21 eV for the minority spin, which add in squares. In these sums the two spins have 0.13 and 0.79 states per eV and atom, with root-mean-square velocities of 8.79 and 1.62 × 10⁵ m/s. With one relaxation time, the current's spin polarisation is 67%, in favour of the majority spin.", "The remaining notes are on the crystal's structure and ground state.", "The ground state leaves out spin–orbit coupling, which is strong on Rh, and can change or remove the moments, and with them the order and any gap."]}, "run_times": {"this_property": ["r²SCAN single point with band energies, 33 runs (10 atoms, 800 k-points, spin-polarised): from 72 s (bands at 361 k-points) to 3.0 min (bands at 363 k-points) on 16 vCPUs (AMD EPYC), summing to 54 min.", "BoltzTraP2, band interpolation and Boltzmann transport, 3 runs (10 atoms, 19 bands): from 38 s (347 irreducible k-points) to 66 s (2,522 irreducible k-points) on 4 vCPUs (AMD EPYC), summing to 2.5 min.", "BoltzTraP2, band interpolation and Boltzmann transport (10 atoms, 19 bands, 6,902 irreducible k-points): 2.7 min on 32 vCPUs (AMD EPYC).", "Together these used 16 vCPU-hours."]}}